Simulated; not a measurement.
{"formula": "La2O2(SO4)", "space_group": "C2/c", "property": "point defect", "of": {"defect": "Mn on La's site"}, "method": {"name": "r²SCAN supercell at one k-point, searched from several starting structures in PBEsol, corrected for its size, and set against HSE06's band edges", "program": "VASP 6.6.1, with our DFT code for the band edges and the permittivity, and pydefect 0.10.1 for the correction", "known_error": "Twenty-nine levels of Ti to Cu, nearly all in tetrahedral semiconductors, were 0.2 eV from measured ones on average, but both in gaps of over 3.5 eV were 0.8 too high; formation energies were 0.5 eV off for Schottky and Frenkel pairs, nearly all in halides, and a like calculation of neutral oxygen vacancies was 0.8 eV off."}, "notes": ["Charges from +4 to −4 were calculated, in a supercell of 72 atoms whose images lie 9.6 Å apart. There, at one mean-value k-point, away from Γ, VASP relaxed 55 defect structures with PBEsol, and then, with r²SCAN, the best at each charge that the defect held. A relaxation stops, often at its first step in the second functional, once it is predicted to gain under 4 meV more in the first or 8 meV in the second, and that gain is counted. One that runs out of steps may have up to 50 meV left. The size correction (after Kumagai and Oba) uses a static permittivity of 10.3 to 17.3 by axis.", "Only the nearest neighbours are listed, so longer bonds may be left out.", "The remaining notes are on the crystal's structure and ground state.", "The gap in r²SCAN is typically 20 to 30% too narrow, by our tests."], "caution": "Some of these results are doubtful; see the notes after them.", "values": {"stable_charges": null, "transition_levels": null, "formation_energy_with_fermi_level_at_valence_band_top_eV": null, "formation_energy_with_fermi_level_in_mid_gap_eV": null}, "structure": {"cell": {"a": 14.409, "b": 4.288, "c": 8.389, "beta": 107.05}, "sites": [["La", "8f", 0.1673, 0.0057, 0.0836], ["S", "4e", 0, 0.442, 0.25], ["O", "8f", 0.001, 0.2387, 0.3941], ["O", "8f", 0.0888, 0.3657, 0.7931], ["O", "8f", 0.2473, 0.4869, 0.6236]], "relaxed_in": "r²SCAN", "starting_structure": "a calculated one from the Materials Project"}, "ground_state": {"method": "r²SCAN", "program": "our DFT code", "energy_above_hull_meV_per_atom": 0, "magnetic_order": "none"}, "notes_on_the_results": {"notes": ["The band edges are HSE06's, by our DFT code, 6.8 eV apart. Aligned by the mean electrostatic potential, HSE06's valence-band top lies 0.68 eV below r²SCAN's, and its conduction-band bottom 0.79 eV above r²SCAN's, whose gap is 5.33 eV with the supercell's settings. Unless it is said below, a deep level stays put while those edges move, so its depth changes by that edge's shift.", "The defect's levels aren't settled, since at a charge of −4 a run didn't finish or didn't settle.", "The study goes on without counting those runs of the defect, so none of the numbers below is settled. As the Fermi level rises through the gap, the defect's charge goes from +4 to +3, then +1, then 0, then −1, then −2, then −3. (+4/+3) lies 0.23 eV above the valence-band top and 6.56 eV below the conduction-band bottom. (+3/+1) lies 0.58 eV above the valence-band top and 6.21 eV below the conduction-band bottom. It takes more than one electron at once, but there the charge +2 lies 0.08 eV higher, so near that a negative U isn't shown. (+1/0) lies 1.03 eV above the valence-band top and 5.76 eV below the conduction-band bottom. (0/−1) lies 3.59 eV above the valence-band top and 3.20 eV below the conduction-band bottom. (−1/−2) lies 6.06 eV above the valence-band top and 0.74 eV below the conduction-band bottom. (−2/−3) lies 6.60 eV above the valence-band top and 0.20 eV below the conduction-band bottom.", "At a charge of +4, it has 4 O at 1.55 to 1.65 Å, where La had 8 O at 2.38 to 2.84 Å (of which 4 O are now 3.16 to 3.84 Å away), and lies 0.8 Å off the site, and one O atom has moved 3.4 Å off its site. At a charge of +3, with one unpaired electron and 77% of the atoms' spin on one Mn, it has 4 O at 1.55 to 1.73 Å, where La had 8 O at 2.38 to 2.84 Å (of which 4 O are now 3.19 to 3.91 Å away), and lies 0.7 Å off the site, and one O atom has moved 3.4 Å off its site. At a charge of +1, with three unpaired electrons and 89% of the atoms' spin on one Mn, it has 5 O at 1.83 to 1.92 Å, where La had 8 O at 2.38 to 2.84 Å (of which 4 O are now 3.70 to 4.22 Å away), and lies 1.5 Å off the site. At a charge of 0, with four unpaired electrons and 98% of the atoms' spin on one Mn, it has 4 O at 1.92 to 1.97 Å, where La had 8 O at 2.38 to 2.84 Å (of which 4 O are now 3.48 to 3.82 Å away), and lies 1.1 Å off the site. At a charge of −1, with five unpaired electrons and 96% of the atoms' spin on one Mn, it has 4 O at 2.13 to 2.20 Å, where La had 8 O at 2.38 to 2.84 Å (of which 4 O are now 3.26 to 3.38 Å away), and lies 0.7 Å off the site.", "Formation energy, not settled: 0.64 eV with the Fermi level in mid-gap (−1.78 eV at the valence-band top and −3.49 eV at the conduction-band bottom), under the conditions of growth that favour the defect most, with chemical potentials, counted from the elements at 0 K, of −2.04 eV for Mn and −6.85 eV for La, in equilibrium with solid La₂(SO₄)₃ (structure by analogy), solid Mn₃O₄ and solid LaMn₂O₅ from the Materials Project. Where the energy is below zero, the defect would form until it had moved the Fermi level.", "At a charge of −1 the defect can capture a hole from the valence-band top, which frees 3.59 eV. Its luminescence isn't settled, since its levels aren't, so these numbers are only for information. The atoms then move, by 3.7 amu^½ Å in mass-weighted distance, and give 1.71 eV to phonons, so the emission peaks at 1.89 eV. Of that relaxation, 0.38 eV is the correction for the cell's size, mostly for the ions' polarisation beyond it. The motion and its forces are only those within the cell. By the forces that set off that motion, the phonons' mean energy is 50 meV, and so the Huang–Rhys factor is 34. That makes the band 0.69 eV wide at half its height in the cold, and 0.80 eV at 300 K. The two states' parabolas cross 0.52 eV up, which is the classical barrier to capture without light. Any error in HSE06's gap passes into these energies.", "At a charge of 0, −3 and −4 at least one starting structure didn't settle, or rearranged the whole cell, and is left out. Where Mn has a partly filled d or f shell, its levels are less sure, since r²SCAN misplaces such a shell. Much of the conduction-band bottom lies on La, whose 4f levels r²SCAN misplaces, so the defect's levels are less sure than usual. That near the valence-band top, and at so high a charge, (+4/+3) may not lie in the gap at all, given the error of the correction for the cell's size. That near the conduction-band bottom, and at so high a charge, (−2/−3) may not lie in the gap at all, given the error of the correction for the cell's size."]}, "run_times": {"this_property": ["Our DFT code, r²SCAN single point (18 atoms, 36 k-points): 9 s on 4 vCPUs (AMD EPYC).", "Our DFT code, HSE06 single point with band energies (18 atoms, 30 k-points, bands at 3 k-points): 90 s on 16 vCPUs (AMD EPYC).", "Our DFT code, r²SCAN single point with band energies (18 atoms, 80 k-points, bands at 4 k-points): 16 s on 4 vCPUs (AMD EPYC).", "Our DFT code, r²SCAN DFPT Γ-point phonons, permittivity and Born charges with their ground state (18 atoms, 36 k-points, further k-points of its own for the field's response): 34 s on 16 vCPUs (AMD EPYC).", "pydefect, finite-size charge corrections, 56 runs: 2 to 4 s each on 4 vCPUs, summing to 2.5 min.", "Its runs, timed or not, include those on the perfect crystal, and any on an element, but not those behind its hull of competing phases."]}}